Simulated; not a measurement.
{"molecule": "Ir(EtCp)(cod)", "what": "The cross section and rate for the ionisation of (1,5-cyclooctadiene)(ethylcyclopentadienyl)iridium by electrons, with its polarisability, in the gas", "formula": "C15H21Ir", "ligands": {"EtCp": "ethylcyclopentadienyl", "cod": "1,5-cyclooctadiene"}, "about": "Each species is calculated as one molecule in vacuum, in its lowest form found. Molecules are chosen to fill series, and some have never been made.", "series": ["The ions of Ir(cod)X, in the gas", "The ions of Ir(EtCp)L (L neutral), in the gas"], "method": {"structure": "The lowest form found of the neutral, a singlet, from starts that the learned potential OrbMol-v2 proposed. It was relaxed in ωB97X-D3(BJ), in PySCF.", "cross_section": "The binary-encounter-Bethe (BEB) model of Kim and Rudd (Phys. Rev. A 50, 3954), a formula with no fitted constant, on the binding and kinetic energies of Hartree–Fock orbitals from PySCF 2.15.1. Those are in def2-TZVP. The level with the largest share (98%) of the orbital that ωB97X-D3(BJ)'s ion lacks is moved to ωB97M-V's vertical ionisation energy, as is any that lies above that, and the others keep Hartree–Fock's energies, which are often too deep. The rates depend strongly on those levels, so they're rougher than the peak. It's the total over all the ions that a collision gives, but leaves out excitation followed by autoionisation. Orbitals of like energies are listed together. Atoms beyond Ne have that basis uncontracted, and SBKJC core potentials, after Huo and Kim (Chem. Phys. Lett. 319, 576). Ionisation from those cores is left out.", "on_G₀W₀'s_levels": "The same sum, on ωB97X-D3(BJ)'s orbitals in that basis, with their binding energies from PySCF's G₀W₀ (density-fitted, by analytic continuation), and with no level moved. Each estimates a band of the photoelectron spectrum, without spin–orbit coupling, though beyond about 20 eV a real band often breaks up into satellites. Levels that DFT puts deeper than 40 eV only keep DFT's energies, and are marked so. A level's make-up is Löwdin's, in the free atoms' orbitals.", "dipole_and_polarisability": "ωB97M-V without its VV10 term, in PySCF, with all electrons in x2c-TZVPPall and diffuse functions. The polarisability is the electronic part alone, from the dipole in small static fields."}, "checks_against_measurements": ["On 1 measured peak cross section of a transition metal's compound, BEB on Hartree–Fock's levels is off by 0.30 Å² (2.0%), but that is too few to judge. BEB on G₀W₀'s levels is off by 9.7%.", "The rates, and the cross sections away from the peak, aren't checked.", "On 23 measured first photoelectron bands of transition metals' compounds (mostly closed shells), G₀W₀ is off by a mean of 0.25 eV (2.6%) and at most 0.7 eV, which passes the limit of 5% that was set beforehand. Their deeper levels aren't checked.", "On 16 measured polarisabilities (of hydrides, halides, three metallocenes and OsO4), ωB97M-V is off by a mean of 0.31 Å³ (3.6%), which passes the limit of 6% that was set beforehand, as do its trends. It had no case like this one, so this counts as unchecked."], "vertical_ionisation_energy_eV": {"ωB97M-V": 7.07, "PBE0-D3(BJ)": 6.91, "r²SCAN-D4": 6.84, "B2GP-PLYP-D3(BJ)": 7.02}, "Hartree–Fock_orbitals_[binding_eV,kinetic_eV,electrons]": [[7.3, 35.8, 2, "moved to the ionisation energy"], [9.1, 31.6, 2], [9.5, 55.6, 2], [9.8, 47.9, 2], [10.0, 49.8, 2], [10.6, 40.2, 4], [11.0, 41.3, 2], [12.0, 35.2, 4], [12.9, 30.3, 2], [13.2, 33.6, 4], [13.5, 33.1, 6], [13.8, 33.3, 2], [14.6, 33.3, 4], [15.1, 34.0, 2], [15.5, 29.8, 8], [16.2, 29.0, 4], [16.8, 25.2, 4], [17.9, 27.0, 2], [18.5, 31.2, 2], [19.0, 30.2, 2], [20.0, 31.7, 2], [20.4, 35.2, 4], [21.6, 36.1, 2], [23.2, 35.8, 2], [24.1, 37.0, 2], [25.1, 37.5, 2], [26.3, 40.5, 4], [27.9, 37.7, 4], [28.7, 36.5, 2], [30.0, 35.0, 2], [32.4, 37.6, 2], [65.8, 59.9, 6], [113.3, 45.7, 2], [305.5, 435.9, 30]], "BEB_cross_section_Å²": {"8 eV": 0.262, "10 eV": 1.06, "12 eV": 2.9, "15 eV": 6.93, "20 eV": 15.5, "30 eV": 28.3, "50 eV": 39.1, "70 eV": 41.4, "100 eV": 40.3, "200 eV": 31.9, "500 eV": 18.7, "1000 eV": 11.4}, "its_peak": {"eV": 74, "Å²": 41.4}, "BEB_rate_coefficient_for_Maxwellian_electrons_m³_per_s": {"kT = 2 eV": {"value": 1.7e-15, "with_the_methods'_highest_and_lowest_ionisation_energies": [1.7e-15, 1.8e-15]}, "kT = 3 eV": {"value": 1.1e-14, "with_the_methods'_highest_and_lowest_ionisation_energies": [1.1e-14, 1.1e-14]}, "kT = 5 eV": {"value": 6e-14, "with_the_methods'_highest_and_lowest_ionisation_energies": [6e-14, 6.2e-14]}, "kT = 10 eV": {"value": 2.9e-13, "with_the_methods'_highest_and_lowest_ionisation_energies": [2.9e-13, 3e-13]}}, "on_G₀W₀'s_levels": {"G₀W₀_levels_[binding_eV,kinetic_eV,electrons,make-up]": [[7.1, 38.2, 2, "75% C 2p"], [7.5, 54.6, 2, "79% Ir 5d"], [7.8, 54.2, 2, "74% Ir 5d"], [8.6, 33.7, 2, "88% C 2p"], [8.6, 49.1, 2, "66% Ir 5d, 27% C 2p"], [9.5, 37.0, 2, "70% C 2p"], [10.0, 40.2, 4, "62% C 2p, 24% Ir 5d"], [10.9, 36.1, 4, "73% C 2p, 24% H 1s"], [12.0, 31.1, 2, "57% C 2p, 40% H 1s"], [12.3, 34.6, 8, "68% C 2p, 26% H 1s"], [12.4, 32.7, 2, "68% C 2p, 24% H 1s"], [12.7, 34.0, 2, "71% C 2p"], [13.2, 34.3, 4, "79% C 2p"], [13.8, 32.9, 4, "71% C 2p, 24% H 1s"], [14.1, 30.2, 6, "70% C 2p, 22% H 1s"], [14.6, 29.5, 4, "71% C 2p, 21% H 1s"], [15.3, 26.3, 4, "66% C 2p, 24% H 1s"], [16.1, 29.3, 2, "54% C 2p, 28% H 1s"], [16.8, 30.2, 4, "57% C 2p, 24% H 1s"], [17.7, 35.8, 2, "44% C 2p, 29% C 2s"], [17.8, 31.2, 2, "51% C 2p, 25% H 1s"], [18.1, 36.1, 2, "51% C 2p, 24% C 2s"], [19.0, 37.0, 2, "40% C 2p, 31% C 2s"], [20.4, 36.7, 2, "38% C 2s, 31% C 2p"], [20.9, 37.9, 2, "45% C 2s, 31% C 2p"], [21.6, 38.3, 2, "45% C 2s, 34% C 2p"], [22.4, 41.3, 4, "54% C 2s, 29% C 2p"], [23.7, 38.6, 4, "62% C 2s"], [24.7, 37.2, 2, "59% C 2s, 20% C 2p"], [25.4, 35.5, 2, "68% C 2s"], [27.1, 38.1, 2, "63% C 2s, 24% C 2p"], [59.0, 60.4, 6, "98% Ir 5p", "DFT's"], [102.1, 46.7, 2, "95% Ir 5s", "DFT's"], [279.6, 435.5, 30, "99% C 1s", "DFT's"]], "BEB_cross_section_Å²": {"8 eV": 0.354, "10 eV": 2.12, "12 eV": 4.83, "15 eV": 10.7, "20 eV": 21.4, "30 eV": 36.2, "50 eV": 47.4, "70 eV": 49.2, "100 eV": 47.3, "200 eV": 36.9, "500 eV": 21.4, "1000 eV": 12.9}, "its_peak": {"eV": 70, "Å²": 49.2}, "BEB_rate_coefficient_for_Maxwellian_electrons_m³_per_s": {"kT = 2 eV": 2.8e-15, "kT = 3 eV": 1.6e-14, "kT = 5 eV": 8.5e-14, "kT = 10 eV": 3.8e-13}, "agreement": "Its first level, at 7.08 eV, is 1% below ωB97M-V's vertical ionisation energy without its spin–orbit shift. Its peak is 19% above that on Hartree–Fock's levels, and its rate at kT = 3 eV is 53% above theirs."}, "in_ωB97M-V": {"dipole_moment_D": 1.32, "mean_polarisability_Å³": 29.2}, "atoms_in_ωB97X-D3(BJ)_Å": "Ir 0.000 0.000 0.000; C -1.629 -0.256 1.481; C -1.298 1.146 1.493; C -2.233 2.269 1.132; C -1.540 3.476 0.502; C 0.059 1.248 1.897; C 0.567 -0.079 2.135; C -0.498 -1.014 1.930; H -2.609 -0.660 1.224; H -2.777 2.582 2.041; H -2.997 1.874 0.443; H -0.983 3.172 -0.398; H -2.272 4.248 0.220; H -0.824 3.938 1.200; H 0.632 2.170 1.987; H 1.573 -0.319 2.478; H -0.458 -2.090 2.089; C 1.448 1.525 -2.198; C 0.129 1.121 -2.872; C -0.840 0.509 -1.858; C -0.928 -0.914 -1.637; C -0.050 -1.934 -2.344; C 1.438 -1.578 -2.225; C 1.709 -0.762 -0.960; C 1.731 0.679 -0.966; H 2.296 1.486 -2.908; H 1.374 2.573 -1.863; H -0.338 2.002 -3.339; H 0.305 0.410 -3.695; H -1.776 1.069 -1.729; H -1.923 -1.299 -1.379; H -0.356 -2.055 -3.400; H -0.227 -2.907 -1.856; H 2.043 -2.498 -2.202; H 1.784 -1.019 -3.109; H 2.381 -1.247 -0.242; H 2.424 1.151 -0.258", "run_times": ["ωB97X-D3(BJ) relaxations of a neutral species, with its vibrations, and its single points in four functionals and with spin–orbit coupling, and its ions at that structure, its Hartree–Fock orbitals and its dipole in small fields, in PySCF (37 atoms): 3,195 s on 32 vCPUs (AMD EPYC).", "ωB97X-D3(BJ) single points of a neutral and its cation, with the neutral's Hartree–Fock orbitals and G0W0 levels, in PySCF (37 atoms): 686 s on 32 vCPUs (AMD EPYC)."]}